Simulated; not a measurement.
{"formula": "BaSr2CaSe4", "space_group": "P2/m", "property": "band gap", "method": {"name": "HSE06, without phonons or spin–orbit coupling, but for the values that name the coupling", "program": "dft", "known_error": "In our tests on 150 semiconductors to which it gave 1 to 4 eV, HSE06 missed the measured gap by 0.3 eV on average, and was up to about 1 eV too narrow in ionic ones."}, "notes": ["The change that spin–orbit coupling makes to the gap is from HSE06 made self-consistent with it.", "In our tests on 16 gaps under 4 eV, HSE06 with the coupling was 0.2 eV narrower than measured on average, and it can be 1 eV narrower in an ionic crystal."], "values": {"band_gap_eV": 2.91, "gap_type": "direct", "valence_top_at": "Γ", "conduction_bottom_at": "Γ", "least_direct_gap_eV": 2.91, "band_gap_with_spin_orbit_eV": 2.77, "least_direct_gap_with_spin_orbit_eV": 2.77}, "structure": {"cell": {"a": 7.671, "b": 4.43, "c": 7.68, "beta": 109.43}, "sites": [["Ba", "1a", 0, 0, 0], ["Sr", "1e", 0.5, 0.5, 0], ["Sr", "1g", 0.5, 0, 0.5], ["Ca", "1f", 0, 0.5, 0.5], ["Se", "2m", 0.2462, 0, 0.737], ["Se", "2n", 0.2553, 0.5, 0.2639]], "relaxed_in": "r²SCAN+rVV10", "starting_structure": "a calculated one from the Alexandria database"}, "ground_state": {"method": "r²SCAN+rVV10", "program": "dft", "energy_above_hull_meV_per_atom": 40, "band_gap_eV": 2.42, "magnetic_order": "none"}, "run_times": {"this_property": ["HSE06 single point with band energies, 2 runs (8 atoms, bands at 4 k-points): 19 s (30 k-points) and 23 s (45 k-points) on 16 vCPUs (AMD EPYC).", "r²SCAN+SOC single point with band energies (8 atoms, 32 k-points, with a search for the band edges over many further k-points): 17 s on 16 vCPUs (AMD EPYC).", "HSE06+SOC single point (8 atoms, 30 k-points): 77 s on 16 vCPUs (AMD EPYC).", "r²SCAN single point, 2 runs (8 atoms): 10 s (36 k-points) and 20 s (144 k-points) on 4 vCPUs (AMD EPYC).", "r²SCAN single point with band energies, 2 runs (8 atoms, 36 k-points): 14 s (bands at 20 k-points) and 27 s (bands at 108 k-points) on 4 vCPUs (AMD EPYC).", "Together these used 41 vCPU-minutes."]}}